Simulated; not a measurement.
{"formula": "CuMg14MnO16", "space_group": "P4/mmm", "property": "band gap", "method": {"name": "HSE06, without phonons or spin–orbit coupling", "program": "dft", "known_error": "In our tests HSE06 left no gap in two magnets that are measured to have one of about 1 eV or more."}, "notes": ["The calculation keeps the crystal's symmetry, so it could miss a gap that needs orbitals or charges to order, or atoms to pair.", "The remaining notes are on the crystal's structure and ground state.", "r²SCAN binds monovalent Cu in oxides too weakly against divalent Cu and the metal, by about 0.1 eV for each Cu atom in our test against measurement. So it makes Cu₂O unstable against CuO and Cu, though the real one is stable.", "r²SCAN+U can choose the wrong magnetic order, or give one to a crystal that really has none."], "caution": "The crystal's structure or ground state is in some doubt; see the notes after the results.", "values": {"band_gap_eV": 0.0, "sizes_of_the_largest_moments_within_atomic_spheres_μB": {"Mn": 4.0, "Cu": 0.55, "O": 0.11}}, "structure": {"cell": {"a": 8.48, "c": 4.185}, "sites": [["Cu", "1a", 0, 0, 0], ["Mg", "2f", 0, 0.5, 0], ["Mg", "4j", 0.2469, 0.2469, 0], ["Mg", "4m", 0.2491, 0, 0.5], ["Mg", "4o", 0.2459, 0.5, 0.5], ["Mn", "1c", 0.5, 0.5, 0], ["O", "1b", 0, 0, 0.5], ["O", "1d", 0.5, 0.5, 0.5], ["O", "2e", 0, 0.5, 0.5], ["O", "4k", 0.2502, 0.2502, 0.5], ["O", "4l", 0.2576, 0, 0], ["O", "4n", 0.2473, 0.5, 0]], "relaxed_in": "r²SCAN+U (U = 1.7 eV on Mn)", "starting_structure": "a calculated one from the Materials Project"}, "ground_state": {"method": "r²SCAN+U", "program": "dft", "energy_above_hull_meV_per_atom": 38, "band_gap_eV": 0.0, "magnetic_order": "ferromagnetic", "kind_of_order_is_decided_in_this_method": false}, "notes_on_the_results": {"notes": ["Neither spin has a gap at the Fermi level in HSE06.", "The remaining notes are on the crystal's structure and ground state.", "The magnetic order is undecided, since the lowest states are too close to rank with confidence.", "The ground state's Fermi level lies about 1.0 eV below a gap of about 2.0 eV, with 1 hole between them for every 32 atoms.", "The crystal comes out as a metal with its U, which suits insulators: a U favours moments, and an order of charges or orbitals that would open a gap can be missed."]}, "run_times": {"this_property": ["HSE06 single point with band energies, 2 runs (32 atoms, 64 k-points, bands at 2 k-points, spin-polarised): 82 to 85 s each on 32 vCPUs (Intel Xeon).", "PBEsol+U single point, 2 runs (32 atoms, 8 k-points, spin-polarised): 13 to 19 s each on 4 vCPUs (Intel Xeon).", "PBEsol+U search for the lowest filling of the orbitals (32 atoms, 8 k-points, spin-polarised, light settings): 44 s on 4 vCPUs (Intel Xeon).", "Together these used 94 vCPU-minutes."]}}